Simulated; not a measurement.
{"formula": "Cs2PtF6", "space_group": "P-3m1", "property": "dielectric response", "method": {"name": "r²SCAN perturbation theory, at 0 K", "program": "dft", "known_error": "In our tests against measurements, in r²SCAN, electronic permittivities under 5, in transition metals' compounds, were typically 10% off (4 crystals), and static ones under 20 were 4% off (85, mostly measured at room temperature)."}, "notes": ["The indices and the reflectance, at normal incidence, hold well below the gap and above the vibrations, and the polarisability is by Clausius and Mossotti's relation. A single permittivity is a mean over directions, and the single index and the reflectance follow from the mean electronic permittivity. The principal indices are listed lowest first, and the birefringence is their spread.", "Tensors have x along a and y in the plane of a and b, and a Born tensor is that of the atom at its site's listed position, with a row for each direction of the field.", "The listed frequencies are harmonic, at Γ and transverse, with each degenerate set given once. Stability away from Γ wasn't calculated.", "The values leave out spin–orbit coupling.", "The remaining notes are on the crystal's structure and ground state.", "In our tests on compounds of Rh, Ir, Pd, Pt or Au with oxygen or a halogen, the gap in r²SCAN was typically 30 to 50% narrower than HSE06's, which may itself be too wide.", "With spin–orbit coupling a gap in r²SCAN is usually too narrow, so it needn't be nearer the real one than the gap without."], "structure": {"cell": {"a": 6.231, "c": 5.009}, "sites": [["Cs", "2d", "1/3", "2/3", 0.2944], ["Pt", "1a", 0, 0, 0], ["F", "6i", 0.1512, 0.8488, 0.7865]], "relaxed_in": "r²SCAN", "starting_structure": "a calculated one from the Materials Project"}, "values": {"static_permittivity": 5.69, "electronic_permittivity": 2.45, "ionic_permittivity": 3.24, "refractive_index": 1.57, "principal_refractive_indices": [1.543, 1.579, 1.579], "birefringence": 0.036, "reflectance_below_the_gap": 0.049, "electronic_polarisability_Å3_per_formula_unit": 13.1, "static_permittivity_tensor": [[5.51, 0, 0], [0, 5.51, 0], [0, 0, 6.06]], "electronic_permittivity_tensor": [[2.49, 0, 0], [0, 2.49, 0], [0, 0, 2.38]], "born_charges_e": [{"site": "Cs", "mean": 1.4, "tensor": [[1.45, 0, 0], [0, 1.45, 0], [0, 0, 1.3]]}, {"site": "Pt", "mean": 2.87, "tensor": [[3.02, 0, 0], [0, 3.02, 0], [0, 0, 2.57]]}, {"site": "F", "mean": -0.95, "tensor": [[-1.16, 0.3, 0.46], [0.3, -0.81, -0.27], [0.46, -0.27, -0.86]]}], "infrared_active_frequencies_cm-1": [63, 81, 235, 247, 272, 553, 553], "permittivity_that_each_adds": [1.09, 1.68, 0.01, 0.03, 0.09, 0.1, 0.24], "other_optical_frequencies_cm-1": [58, 69, 88, 104, 201, 202, 256, 558, 578], "highest_polar_longitudinal_frequency_cm-1": 593}, "measured": ["The measured refractive index is 1.542, for light polarised along c, on a powder (Swanson et al., NBS Circular 539, 1956).", "The measured refractive index is 1.568, for light polarised in the basal plane, on a powder (Swanson et al., NBS Circular 539, 1956).", "An index that is measured with visible or near-infrared light lies above its long-wavelength limit, and the more so the nearer the light is to the gap.", "Measured: highest zone-centre phonon 590.7 cm⁻¹ (low-temperature Raman).", "Measured: refractive index 1.573 (single crystal, middle principal value)."], "ground_state": {"method": "r²SCAN", "program": "dft", "energy_above_hull_meV_per_atom": 0, "magnetic_order": "none"}, "notes_on_the_results": {"notes": ["Of the 3.24 that the ions add to the mean permittivity, 1.68 comes from the vibration at 81 cm⁻¹ (kinetic energy 53% Cs, 31% Pt and 15% F) and 1.09 from that at 63 cm⁻¹ (54% Cs, 31% Pt and 15% F). The polar vibrations' mean frequency, weighted by what each adds and taken over inverse squares, is 78 cm⁻¹.", "The lowest optical vibration's kinetic energy is 100% Cs, and the highest one's 100% F.", "The structure's symmetry forbids piezoelectricity."]}, "run_times": {"this_property": ["r²SCAN DFPT Γ-point phonons, permittivity and Born charges with their ground state (9 atoms, 80 k-points, further k-points of its own for the field's response): 16 s on 16 vCPUs (AMD EPYC)."]}}